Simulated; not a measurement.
{"formula": "Ca2AgIrO6", "space_group": "P1", "property": "Mössbauer parameters", "of": {"nucleus": "193Ir"}, "method": {"name": "r²SCAN", "program": "dft", "known_error": "These runs use the DFT code's usual PAW data, as the ground state did."}, "notes": ["The hyperfine field rests on the calculated magnetic order, leaves out its orbital and dipolar parts, which can be as large, and isn't given as a value. It has hardly been tested at this nucleus, and may be several times off.", "Spin–orbit coupling is left out, which can move the gradients at and beside Ir. In our tests it moved some heavy elements' by next to nothing, and Bi's in Bi₂Se₃ by over half.", "The gradients are those of the magnetic state, whose order, uneven filling of the orbitals or slight distortion can give a site a gradient or an asymmetry that the structure's symmetry forbids.", "The gradient at Ir depends on how its open d shell is filled, which spin–orbit coupling, left out here, can change. In our tests on four salts of Fe with nearly degenerate d orbitals, the splittings were mostly 1.6 to 3 times too large.", "The remaining notes are on the crystal's structure and ground state.", "The magnetic orders were compared without spin–orbit coupling, which is strong on Ir, and can change which is lowest.", "r²SCAN can choose the wrong magnetic order, or give one to a crystal that really has none."], "caution": "The crystal's structure or ground state is in some doubt; see the notes after the results.", "structure": {"cell": {"a": 5.47, "b": 5.546, "c": 5.719, "alpha": 61.97, "beta": 61.86, "gamma": 89.99}, "sites": [["Ag", "1a", 0, 0, 0], ["Ca", "1a", 0.2364, 0.6761, 0.5318], ["Ca", "1a", 0.7299, 0.19, 0.5286], ["Ir", "1a", 0.5153, 0.5344, 0.9658], ["O", "1a", 0.2011, 0.336, 0.3859], ["O", "1a", 0.3114, 0.8035, 0.8195], ["O", "1a", 0.3832, 0.3206, 0.8428], ["O", "1a", 0.6303, 0.8058, 0.0465], ["O", "1a", 0.7727, 0.3271, 0.0497], ["O", "1a", 0.8384, 0.7751, 0.5364]], "relaxed_in": "r²SCAN", "starting_structure": "a calculated one from the Alexandria database"}, "values": {"sites": {"Ir": {"isomer_shift_mm_per_s": 0.89, "quadrupole_splitting_mm_per_s": -1.91, "Vzz_1e21_V_per_m2": -12.0, "asymmetry": 0.43, "Vzz_axis": "towards a neighbouring O", "contact_hyperfine_field_T": null}}}, "ground_state": {"method": "r²SCAN", "program": "dft", "energy_above_hull_meV_per_atom": 57, "magnetic_order": "antiferromagnetic", "kind_of_order_is_decided_in_this_method": false}, "notes_on_the_results": {"notes": ["The parameters are for atoms at rest. Velocities are for the γ ray of 73 keV. The splitting has the sign of eQVzz, for the ground level's tabulated quadrupole moment Q of +751 mb (Stone, IAEA, INDC(NDS)-0833, 2021).", "At Ir the calculation gives a contact hyperfine field of size 79.2 T.", "By Löwdin's projections in the DFT code, Ir's d orbitals hold 6.56 electrons, and dxy + dx²−y² − (dxz + dyz)/2 − dz² is 0.00, with z along the axis of Vzz. These counts move charge from anions to cations, so they compare only between sites with like neighbours, and to about 0.03 electron. A positive imbalance makes Vzz more positive, but uneven p orbitals, which aren't counted, often outweigh it.", "The isomer shift is against Ir metal, from the density at the nucleus by a straight line that is fitted to the measured shifts of 7 sites. So few sites make the known error itself unsure, and five of them are complex ions, which we calculated in salts of our own choice.", "The remaining notes are on the crystal's structure and ground state.", "The crystal's relaxation began in space group R3 with 10 atoms in the primitive cell, and didn't keep that symmetry.", "The magnetic order is undecided, since the states that were compared may fill their orbitals differently.", "Against the structure on which the magnetic orders were first compared, the lowest one's relaxation strains the crystal by up to 5.9% and shifts atoms by up to 0.12 Å.", "Without a U, the gap in r²SCAN of a compound with moments on an open d shell can be several times too narrow."]}, "run_times": {"this_property": ["r²SCAN single point with electric field gradients (20 atoms, 392 k-points, spin-polarised): 96 s on 16 vCPUs (Intel Xeon).", "r²SCAN single point (20 atoms, 392 k-points, spin-polarised): 4.6 min on 16 vCPUs (AMD EPYC).", "Together these used 99 vCPU-minutes."]}}